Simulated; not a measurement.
{"subject": "Diffusion of one Mo adatom on two layers of pseudomorphic Pt on Ru(0001)", "series": ["Adatoms on two layers of pseudomorphic Pt on Ru(0001), in which the adatom changes", "Mo adatoms on Ru(0001), with a pseudomorphic cap beneath them, in which the cap changes"], "substrate": "The cell has Pt₃₂Ru₄₈ and one adatom, in 10.79 × 10.79 Å at 60°, and is 24.0 Å high. It was cut from the hcp crystal (a = 2.697 Å in r²SCAN+rVV10, and r²SCAN+rVV10's c/a of 1.577), with close-packed rows along x, and its lowest 32 atoms are held. The added element's arrangement is a chosen model, begun on the sites that continue the metal's own stacking, and wasn't compared with others, such as mixed, clustered or misfitted ones. The clean slab was relaxed in each semilocal method, also from one random shake, which found nothing lower by over 0.02 eV. No other reconstruction was tried, whatever the real face does.", "method": {"r²SCAN+rVV10": "Plane-wave PAW in the DFT code, with a cutoff of 570 eV (the middle of a smooth one), 3 × 3 k-points centred on Γ, Gaussian smearing of 0.15 eV extrapolated to zero, and a dipole correction. Spin is collinear, with a free moment. Each site and saddle is converged to 0.03 eV/Å on DFT's own forces, and each saddle's DFT curvature along its path is negative or nearly zero, unless a doubt says otherwise. Forces had an SCF tolerance of 1e-6 eV an atom, which is looser than the default. Each energy had the default, and the program's search for lower electronic states.", "PBEsol": "Converged in the same way at its own lattice constant (-0.2%), with a cutoff of 420 eV. Its points began at r²SCAN+rVV10's, and it had no search of its own for other sites or paths.", "RPBE": "Converged in the same way at its own lattice constant (+1.4%), with a cutoff of 420 eV. Its points began at r²SCAN+rVV10's, and it had no search of its own for other sites or paths.", "search": "The learned potential PET-MAD-S v1.6.0 and then PET-OMat-S v1.0.0, corrected to this case's 23 r²SCAN+rVV10 points, proposed the structures. From 6 unlike places it found 2 sites and traced 2 paths between sites, and 4 exchanges with one surface atom, of which DFT followed the lowest if it came within about 0.6 eV of the hops. Every energy here is DFT's, but which sites a saddle joins, and the stability of each point in other directions, rest on that corrected potential. An exchange that DFT didn't follow can still end far below the adatom's lowest site.", "left_out": "The energies have no zero-point or thermal part, and no spin–orbit coupling. The cell is neutral, and the surface has no defects but those named."}, "known_errors": ["No measurement on a strained, capped, alloyed or partly covered metal was compared. Against 87 measured barriers on flat faces, mostly of metals, r²SCAN+rVV10's median error is 26% (0.08 eV), more often too high than too low, which misses our mark of 20%. Between cases that share an adatom or a substrate and differ by over 0.1 eV, it has the right order in 169 of 186 pairs, with a mean error of 47% of the mean difference. The measurements have errors too, and those of different laboratories sometimes differ severalfold. On the 67 that all three have, the median errors are 25% in r²SCAN+rVV10, 26% in PBEsol and 19% in RPBE.", "Against 26 measured adsorption energies of metal atoms, nearly all on metals, r²SCAN+rVV10's median error is 26% (0.53 eV; always guessing the measured median gives 15%), and it binds too strongly in 21. That misses our mark of 10%.", "A harder search from other starts, begun on another potential, was made for 24 random cases of this sort. It changed none of 31 barriers by over 0.03 eV, and 2 more had a value in only one of the searches. Rearranged structures are only met by chance, and it met one over 0.1 eV below the usual search's lowest in 1 of those cases. In one its lowest site was 1.6 eV (20%) higher.", "In 15 random cases on flat metals, two more layers with a finer k-mesh and more vacuum changed barriers by a mean of 0.01 eV (2% of their mean size) and at most 0.03 eV, and adsorption energies by a mean of 0.04 eV (1% or less of their mean size) and at most 0.14 eV. In 1 case the larger cell gave no barrier. In one more the two cells' lowest sites were unlike structures, 2.8 eV apart.", "In 11 random cases on flat metals, a wider cell changed barriers by a mean of 0.01 eV (3% of their mean size) and at most 0.07 eV, and adsorption energies by a mean of 0.04 eV (1% of their mean size) and at most 0.11 eV. In one more the two cells' lowest sites were unlike structures, 1.1 eV apart."], "meanings": "An adsorption energy is from the clean slab and the free atom, and is negative where the atom binds. A barrier for hopping is the highest saddle on the lowest route that was found from the adatom's lowest site to a copy of it, less that site's energy. A structure counts as rearranged, and not as a site, if an atom of the slab has left its place, or if the adatom lies over 2 Å below where it would touch the slab from above (by covalent radii).", "doubts": ["Some of these results are doubtful; see the notes after them."], "energies_eV": {"barrier for hopping, in the easiest direction": {"r²SCAN+rVV10": 0.159, "PBEsol": 0.164, "RPBE": 0.135}, "adsorption energy": {"r²SCAN+rVV10": -4.128, "PBEsol": -4.937, "RPBE": -3.742}}, "not_found": ["The adsorption energy in the rearranged structure isn't given in r²SCAN+rVV10, as a structure that it uses has a whole endless row of the surface slid along, which only so small a cell allows."], "agreement_between_methods": ["The barrier for hopping spans 0.029 eV among these 3 methods, or 19% of their mean size.", "The adsorption energy spans 1.195 eV among these 3 methods, or 28% of their mean size.", "They agree on the sign of each energy that more than one of them gives."], "rates_per_second": {"about": "At 25, 100, 250 and 400 °C, for crossing one copy of that saddle from the site that its barrier counts from, by transition-state theory with no tunnelling or recrossing. Every method takes r²SCAN+rVV10's prefactors, which treat the adatom alone, on a held slab, as a quantum harmonic oscillator. The prefactors haven't been checked against measurements, and an error of 0.1 eV in a barrier changes a rate 49-fold at 25 °C and 5.6-fold at 400 °C.", "hopping, in the easiest direction": {"prefactor": "2.4e12, 2.4e12, 2.4e12, 2.4e12 (from vibrations of 3.2, 3.2 and 5.3 THz at the site, and 4.3 and 5.3 THz across the saddle)", "note": "The barrier is under 3 kT from 250 °C in RPBE, and from 400 °C in r²SCAN+rVV10 and PBEsol. The motion is then no longer by separate hops, and the rate is only a scale.", "r²SCAN+rVV10": "5.0e9, 1.7e10, 7.2e10, 1.6e11", "PBEsol": "4.1e9, 1.5e10, 6.4e10, 1.4e11", "RPBE": "1.3e10, 3.7e10, 1.2e11, 2.4e11", "fastest_over_slowest": "3.1, 2.5, 1.9, 1.6"}}, "routes_in_r²SCAN+rVV10": {"barrier for hopping, in the easiest direction": "Routes of this height span the whole plane. On the corrected potential one of them has 2 moves, of 1.6 and 1.6 Å, and advances by (-1.4, 2.3) Å."}, "sites_and_saddles_in_r²SCAN+rVV10": {"lowest site": {"place": "an fcc hollow (above no atom of the second layer)", "nearest_neighbours_A": "3 Pt at 2.49", "height_over_the_clean_slab's_outermost_atom_A": 1.99, "most_displaced_atom_of_the_slab": "Pt, by 0.11 Å", "adatom's_Bader_charge_e": 0.93, "adatom's_Hirshfeld_moment_muB": 2.68, "cell's_moment_muB": 1.78, "change_in_the_work_function_eV": -1.24, "atoms_around_the_adatom_A": "Mo 0.00 0.00 0.00; Pt 0.00 1.61 -1.90; Pt -1.40 -0.81 -1.90; Pt 1.40 -0.81 -1.90; Pt -2.71 1.57 -1.95; Pt 2.71 1.57 -1.96; Pt 0.00 -3.13 -1.95"}, "saddle of the hop": {"energy_over_the_lowest_site_eV": 0.159, "place": "a bridge", "nearest_neighbours_A": "2 Pt at 2.43, 1 Pt at 2.74, 1 Pt at 2.86", "height_over_the_clean_slab's_outermost_atom_A": 1.9, "most_displaced_atom_of_the_slab": "Pt, by 0.30 Å", "adatom's_Bader_charge_e": 0.96, "adatom's_Hirshfeld_moment_muB": 2.48, "cell's_moment_muB": 1.85, "change_in_the_work_function_eV": -1.1, "adatom's_rough_share_of_the_motion_along_the_path": 0.77, "atoms_around_the_adatom_A": "Mo 0.00 0.00 0.00; Pt -0.79 1.23 -1.93; Pt 0.67 -1.30 -1.93; Pt 1.92 1.11 -1.61; Pt -2.03 -1.17 -1.63; Pt 0.63 3.50 -1.88; Pt 3.35 -1.21 -1.88; Pt -3.46 1.14 -1.87; Pt -0.74 -3.57 -1.87"}, "other site 1": {"energy_over_the_lowest_site_eV": 0.043, "place": "an hcp hollow (above an atom of the second layer)", "nearest_neighbours_A": "3 Pt at 2.49", "height_over_the_clean_slab's_outermost_atom_A": 1.98, "most_displaced_atom_of_the_slab": "Pt, by 0.10 Å", "adatom's_Bader_charge_e": 0.94, "adatom's_Hirshfeld_moment_muB": 2.71, "cell's_moment_muB": 2.6, "change_in_the_work_function_eV": -1.23, "atoms_around_the_adatom_A": "Mo 0.00 0.00 0.00; Pt 1.39 0.80 -1.91; Pt -1.39 0.80 -1.91; Pt 0.00 -1.61 -1.90; Pt 0.00 3.13 -1.95; Pt 2.71 -1.57 -1.95; Pt -2.71 -1.57 -1.95"}, "rearranged structure": {"nearest_neighbours_A": "3 Pt at 2.51", "height_over_the_clean_slab's_outermost_atom_A": 2.0, "most_displaced_atom_of_the_slab": "Pt, by 1.61 Å, with its neighbours 1 Mo at 2.51, 2 Pt at 2.67, 2 Pt at 2.71, 2 Pt at 2.78 Å", "adatom's_Bader_charge_e": 0.92, "adatom's_Hirshfeld_moment_muB": 2.84, "cell's_moment_muB": 2.61, "change_in_the_work_function_eV": -1.28, "atoms_around_the_adatom_A": "Mo 0.00 0.00 0.00; Pt -1.39 0.80 -1.93; Pt 1.39 0.80 -1.93; Pt 0.00 -1.61 -1.93; Pt 0.00 3.13 -1.99; Pt -2.71 -1.57 -1.99; Pt 2.71 -1.57 -1.99"}}, "clean_surface": {"work_function_eV": {"r²SCAN+rVV10": 5.85, "PBEsol": 5.85, "RPBE": 5.57}, "top_layer's_d_band_centre_from_the_Fermi_level_eV": {"r²SCAN+rVV10": {"Pt": -2.4}}}, "free_atom": {"moment_muB": {"r²SCAN+rVV10": 6.0, "PBEsol": 6.0, "RPBE": 6.0}}, "notes_on_the_results": {"doubts": ["The search met a structure in which the atom has gone beneath the surface, or displaced or reacted with its atoms, and which is 0.74 eV lower in r²SCAN+rVV10. So any barriers are those of a metastable adatom, and the barrier to that structure, which wasn't calculated, may be lower.", "At the rearranged structure an atom far from the adatom has moved by 1.6 Å, so its energy probably depends on the cell's size.", "The methods give the adatom unlike spins at its lowest site, with 2.7 μB in r²SCAN+rVV10, 0.0 μB in PBEsol and 1.1 μB in RPBE."]}, "run_times": ["r²SCAN+rVV10 relaxation of a bulk metal in the DFT code (2 atoms): 12 s on 8 vCPUs (AMD EPYC).", "r²SCAN+rVV10 relaxation of a clean slab (80 atoms): 767 s on 16 vCPUs (AMD EPYC).", "search for sites and paths on the learned potential PET-MAD-S v1.6.0 (81 atoms): 524 s on 8 vCPUs (Intel Xeon).", "r²SCAN+rVV10 single points that steer the search in the DFT code, 7 runs (81 atoms): 182 to 830 s each on 16 vCPUs (AMD EPYC, AMD EPYC 9755, Intel Xeon, Intel Xeon 6975P-C).", "search for sites and paths on the learned potential PET-OMat-S v1.0.0, corrected to the DFT points so far, 4 runs (81 atoms): 87 to 266 s each on 8 vCPUs (AMD EPYC, Intel Xeon).", "r²SCAN+rVV10 points that settle a minimum, and its search for lower states, in the DFT code, 2 runs (81 atoms): 2,475 to 3,117 s each on 16 vCPUs (Intel Xeon).", "r²SCAN+rVV10 points that settle a saddle, and its search for lower states, in the DFT code (81 atoms): 103 s on one H100.", "r²SCAN+rVV10 points that settle a minimum, and its search for lower states, in the DFT code (81 atoms): 56 s on one H100.", "r²SCAN+rVV10 single point of a clean slab, with the search for lower states, in the DFT code (80 atoms): 1,127 s on 16 vCPUs (AMD EPYC).", "r²SCAN+rVV10 states of a free atom in the DFT code (1 atoms): 34 s on 8 vCPUs (AMD EPYC).", "r²SCAN+rVV10 single points for the adatom's vibrations in the DFT code (81 atoms): 1,798 s on 16 vCPUs (Intel Xeon).", "r²SCAN+rVV10 single points for the adatom's vibrations in the DFT code (81 atoms): 61 s on one H100.", "PBEsol relaxation of a bulk metal in the DFT code (2 atoms): 8 s on 8 vCPUs (AMD EPYC).", "PBEsol relaxation of a clean slab, 2 runs (80 atoms): 22 to 273 s each on 16 vCPUs (AMD EPYC).", "PBEsol single point of a clean slab, with the search for lower states, in the DFT code (80 atoms): 273 s on 16 vCPUs (AMD EPYC).", "PBEsol states of a free atom in the DFT code (1 atoms): 10 s on 8 vCPUs (AMD EPYC).", "PBEsol points that settle a minimum, and its search for lower states, in the DFT code (81 atoms): 2,316 s on 16 vCPUs (Intel Xeon).", "PBEsol points that settle a saddle, and its search for lower states, in the DFT code (81 atoms): 113 s on one H100.", "PBEsol points that settle a minimum, and its search for lower states, in the DFT code (81 atoms): 74 s on one H100.", "RPBE relaxation of a bulk metal in the DFT code (2 atoms): 8 s on 8 vCPUs (AMD EPYC).", "RPBE relaxation of a clean slab, 2 runs (80 atoms): 22 to 279 s each on 16 vCPUs (AMD EPYC).", "RPBE single point of a clean slab, with the search for lower states, in the DFT code (80 atoms): 388 s on 16 vCPUs (AMD EPYC).", "RPBE states of a free atom in the DFT code (1 atoms): 9 s on 8 vCPUs (AMD EPYC).", "RPBE points that settle a minimum, and its search for lower states, in the DFT code (81 atoms): 767 s on 16 vCPUs (Intel Xeon 6975P-C).", "RPBE points that settle a saddle, and its search for lower states, in the DFT code (81 atoms): 59 s on one H100.", "RPBE points that settle a minimum, and its search for lower states, in the DFT code (81 atoms): 45 s on one H100."]}